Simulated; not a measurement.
{"formula": "Ca2GaIrO6", "space_group": "P2_1/c", "property": "electric field gradients and quadrupole couplings", "method": {"name": "r²SCAN", "program": "dft", "known_error": "These runs use the DFT code's usual PAW data, as the ground state did."}, "notes": ["The gradients are for atoms at rest. Vzz is the tensor's principal value of largest size. A coupling is the size of eQVzz/h, for the isotope's tabulated quadrupole moment Q (Stone, IAEA, INDC(NDS)-0833, 2021). A site's number counts its element's sites in the structure's order.", "Spin–orbit coupling is left out, which can move the gradients at and beside Ir. In our tests it moved some heavy elements' by next to nothing, and Bi's in Bi₂Se₃ by over half.", "The gradients are those of the magnetic state, whose order, uneven filling of the orbitals or slight distortion can give a site a gradient or an asymmetry that the structure's symmetry forbids. Where it makes a site's atoms differ, the largest is given. An NQR line leaves out the hyperfine field of that order, which would split it.", "The gradient at Ir depends on how its open d shell is filled, which spin–orbit coupling, left out here, can change. In our tests on four salts of Fe with nearly degenerate d orbitals, the splittings were mostly 1.6 to 3 times too large.", "The remaining notes are on the crystal's structure and ground state.", "The magnetic orders were compared without spin–orbit coupling, which is strong on Ir, and can change which is lowest.", "r²SCAN can choose the wrong magnetic order, or give one to a crystal that really has none."], "caution": "The crystal's structure or ground state is in some doubt; see the notes after the results.", "structure": {"cell": {"a": 5.357, "b": 5.471, "c": 9.36, "beta": 125.3}, "sites": [["Ca", "4e", 0.2593, 0.0529, 0.7476], ["Ga", "2a", 0, 0, 0], ["Ir", "2d", 0.5, 0, 0.5], ["O", "4e", 0.1578, 0.0234, 0.247], ["O", "4e", 0.2498, 0.7072, 0.0489], ["O", "4e", 0.3481, 0.21, 0.0431]], "relaxed_in": "r²SCAN", "starting_structure": "a calculated one from the Alexandria database"}, "values": {"sites": {"Ca": {"Vzz_1e21_V_per_m2": -2.37, "asymmetry": 0.15, "isotope": "43Ca", "quadrupole_coupling_size_MHz": 2.34, "highest_NQR_line_MHz": 0.501}, "Ga": {"Vzz_1e21_V_per_m2": 4.21, "asymmetry": 0.25, "isotope": "69Ga", "quadrupole_coupling_size_MHz": 17.4, "highest_NQR_line_MHz": 8.79}, "Ir": {"Vzz_1e21_V_per_m2": 22.0, "asymmetry": 0.19, "Vzz_axis": "at 18° to its shortest bond (to O)", "isotope": "191Ir", "quadrupole_coupling_size_MHz": 434, "highest_NQR_line_MHz": 218}, "O1": {"Vzz_1e21_V_per_m2": 11.2, "asymmetry": 0.26, "isotope": "17O", "quadrupole_coupling_size_MHz": 6.95, "highest_NQR_line_MHz": 2.06}, "O2": {"Vzz_1e21_V_per_m2": 11.3, "asymmetry": 0.26, "isotope": "17O", "quadrupole_coupling_size_MHz": 6.97, "highest_NQR_line_MHz": 2.06}, "O3": {"Vzz_1e21_V_per_m2": 8.61, "asymmetry": 0.13, "isotope": "17O", "quadrupole_coupling_size_MHz": 5.33, "highest_NQR_line_MHz": 1.59}}}, "ground_state": {"method": "r²SCAN", "program": "dft", "energy_above_hull_meV_per_atom": 29, "magnetic_order": "antiferromagnetic"}, "notes_on_the_results": {"notes": ["By Löwdin's projections in the DFT code, Ir's d orbitals hold 6.78 electrons, and dxy + dx²−y² − (dxz + dyz)/2 − dz² is +0.43, with z along the axis of Vzz. These counts move charge from anions to cations, so they compare only between sites with like neighbours, and to about 0.03 electron. A positive imbalance makes Vzz more positive, but uneven p orbitals, which aren't counted, often outweigh it.", "The gradient at Ir is less sure than the known error says.", "The remaining notes are on the crystal's structure and ground state.", "Without a U, the gap in r²SCAN of a compound with moments on an open d shell can be several times too narrow.", "By the formula's charges, its Ir has four 5d electrons, and in an octahedron spin–orbit coupling usually leaves such an ion with no moment (J = 0). So the real crystal may well have no moments on Ir, and no order of them. In our tests K₂OsBr₆ and Ba₂YIrO₆ kept their moments even with the coupling, though both are really non-magnetic (Warzanowski et al., doi:10.1103/PhysRevB.108.125120, 2023; and Hammerath et al., arXiv:1707.06027, 2017).", "We don't give the band gap with spin–orbit coupling, which is in doubt."]}, "run_times": {"this_property": ["r²SCAN single point with electric field gradients (40 atoms, 240 k-points, spin-polarised): 3.6 min on 16 vCPUs (Intel Xeon).", "r²SCAN single point (40 atoms, 240 k-points, spin-polarised): 3.4 min on 16 vCPUs (AMD EPYC).", "Together these used 1.9 vCPU-hours."]}}